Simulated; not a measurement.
{"formula": "Y2Pd3GaAl4", "space_group": "P-4m2", "property": "Bader charges", "method": {"name": "r²SCAN, with Bader's analysis of the density", "program": "our DFT code", "known_error": "In our tests on over 100 crystals, our DFT code's and VASP's mean charges of an element differed by 0.01 e in the median, and by about 0.3 e at most, in perchlorates, where our DFT code's match a calculation with all the electrons."}, "notes": ["Sites are numbered by element in the order of the structure's list, and are given only where an element's atoms differ by 0.05 e or more.", "A Bader charge is not an oxidation state: in a salt it's usually smaller, and in an alloy it also counts how the atoms share the space.", "Our own script averages the atoms' charges, and gives any maximum of the density on a bond between two like atoms of a non-metal or metalloid to those atoms.", "Electrons between the atoms, as in an electride, count as an atom's unless the density has a maximum there."], "structure": {"cell": {"a": 4.189, "c": 10.545}, "sites": [["Y", "2g", 0, 0.5, 0.251], ["Pd", "1a", 0, 0, 0], ["Pd", "2g", 0, 0.5, 0.6313], ["Ga", "1b", 0.5, 0.5, 0], ["Al", "1c", 0.5, 0.5, 0.5], ["Al", "1d", 0, 0, 0.5], ["Al", "2g", 0, 0.5, 0.8619]], "relaxed_in": "r²SCAN", "starting_structure": "a calculated one from the Alexandria database"}, "values": {"mean_charges_e": {"Y": 1.74, "Pd": -2.64, "Ga": -1.15, "Al": 1.4}, "charges_of_unlike_sites_e": {"Pd1": -1.87, "Pd2": -3.02, "Al1": 1.54, "Al2": 1.51, "Al3": 1.27}, "mean_basin_volumes_Å3": {"Y": 16.3, "Pd": 30.1, "Ga": 22.9, "Al": 9.8}}, "ground_state": {"method": "r²SCAN", "program": "our DFT code", "energy_above_hull_meV_per_atom": 72, "magnetic_order": "none"}, "run_times": {"this_property": ["Our DFT code, r²SCAN single point with Bader charges (10 atoms, 486 k-points): 49 s on 4 vCPUs (AMD EPYC)."]}}